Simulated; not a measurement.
{"formula": "CeP5", "space_group": "P2_1/m", "property": "electric field gradients and quadrupole couplings", "method": {"name": "r²SCAN", "program": "dft", "known_error": "In our tests on 74 crystals, none a known magnet or with a U, 83 quadrupole couplings lay typically 10% from the measured ones, but small ones can be far off, and in four salts with nearly degenerate d orbitals Fe's Mössbauer splittings were mostly 1.6 to 3 times too large."}, "notes": ["The gradients are for atoms at rest. Vzz is the tensor's principal value of largest size. A site's number counts its element's sites in the structure's order.", "Spin–orbit coupling is left out, which can move the gradients at and beside Ce. In our tests it moved some heavy elements' by next to nothing, and Bi's in Bi₂Se₃ by over half.", "The gradients are those of the magnetic state, whose order, uneven filling of the orbitals or slight distortion can give a site a gradient or an asymmetry that the structure's symmetry forbids. Where it makes a site's atoms differ, the largest is given.", "The remaining notes are on the crystal's structure and ground state.", "The measured crystal that matches it was made under high pressure, and may be only metastable at normal pressure.", "r²SCAN leaves the 4f electron of trivalent Ce at the Fermi level, which can make an insulator a metal. A partly filled 4f shell has several states in r²SCAN, and a calculation can end in one that is up to 0.1 eV per atom above the lowest.", "In our tests on intermetallic compounds and pnictides of trivalent Ce, HSE06 closed so narrow a gap in about half, and widened it in most others. So the gap in r²SCAN can be too wide as well as too narrow, and the crystal may be a metal.", "r²SCAN can choose the wrong magnetic order, or give one to a crystal that really has none."], "caution": "The crystal's structure or ground state is in some doubt; see the notes after the results.", "structure": {"cell": {"a": 4.924, "b": 9.637, "c": 5.545, "beta": 105.11}, "sites": [["Ce", "2e", 0.0347, 0.25, 0.3712], ["P", "2e", 0.2895, 0.25, 0.9264], ["P", "4f", 0.2937, 0.5402, 0.3914], ["P", "4f", 0.3803, 0.5905, 0.0377]], "relaxed_in": "r²SCAN", "starting_structure": "a measured one from the Crystallography Open Database"}, "values": {"sites": {"Ce": {"Vzz_1e21_V_per_m2": null}, "P1": {"Vzz_1e21_V_per_m2": -11.0, "asymmetry": 0.48, "Vzz_axis": "at 90° to its shortest bond (to P)"}, "P2": {"Vzz_1e21_V_per_m2": -10.1, "asymmetry": 0.8, "Vzz_axis": "at 88° to its shortest bond (to P)"}, "P3": {"Vzz_1e21_V_per_m2": -8.13, "asymmetry": 0.12, "Vzz_axis": "at 64° to its shortest bond (to P)"}}}, "ground_state": {"method": "r²SCAN", "program": "dft", "energy_above_hull_meV_per_atom": 0, "magnetic_order": "antiferromagnetic", "kind_of_order_is_decided_in_this_method": false}, "notes_on_the_results": {"notes": ["In 10²¹ V/m², Vzz comes out as +11.4 (asymmetry 0.40) at Ce. That isn't given as a value, since the f shell may be partly filled, and this calculation can't be relied on for which of its orbitals are filled.", "By Löwdin's projections, P1's p orbital along the axis of Vzz holds 1.51 electrons, and the two across it 1.05 each on average; P2's p orbital along the axis of Vzz holds 1.50 electrons, and the two across it 1.05 each on average; P3's p orbital along the axis of Vzz holds 1.35 electrons, and the two across it 0.99 each on average. These counts move charge from anions to cations, so they compare only between sites with like neighbours, and to about 0.03 electron. In our tests such counts followed large changes of a gradient, but not always those of about 10%.", "The remaining notes are on the crystal's structure and ground state.", "The magnetic order is undecided, since the lowest states are too close to rank with confidence."]}, "run_times": {"this_property": ["r²SCAN single point with electric field gradients, 2 runs (24 atoms, spin-polarised): 3.9 min (192 k-points) and 5.7 min (384 k-points) on 16 vCPUs (AMD EPYC).", "r²SCAN single point (24 atoms, 192 k-points, spin-polarised): 3.4 min on 16 vCPUs (AMD EPYC).", "Together these used 3.4 vCPU-hours."]}}